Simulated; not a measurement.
{"formula": "HfTaGa", "space_group": "Fmmm", "property": "optical response and colour of a metal", "method": {"name": "r²SCAN", "program": "dft", "known_error": "In our tests on 21 metals, its reflectance near 633 nm missed the measured one by 4 percentage points in the median, but by 19 to 28 in copper, TiN and AuAl₂, and in an earlier test by 38 in VN."}, "notes": ["The spectrum is that of independent particles, without local fields or spin–orbit coupling. The free electrons' damping isn't calculated, but taken as 0.1 eV. The transitions between bands are smeared by 0.1 eV, and their lifetimes, which would smooth peaks and dips, are left out.", "A reflectance is a flat surface's at normal incidence, and the colour is that of its mirror reflection in daylight. They and ε are means over polarisations. The film is free-standing and has that mean ε, and the sunlight is AM1.5G. The sphere is far smaller than the wavelength, and a value for a range is a mean over photon energy.", "The lowest plasmon is taken as the first energy at which ε₁ rises through zero with an ε₂ under 2, or under 5 if that zero is sharp. The strongest peak of energy loss can lie far higher. Over 8 eV ε₁ often grazes zero, so the plasmon can be many eV wide, and another zero could have counted. Its energy hasn't been tested against measurement."], "values": {"unscreened_plasma_energy_of_free_electrons_eV": 3.18, "least_unscreened_plasma_energy_over_polarisations_eV": 2.72, "polarisation_of_plasmon_and_onset": "along a", "lowest_plasmon_eV": 18.58, "interband_onset_eV": null, "reflectance_percent": {"450 nm": 48, "550 nm": 49, "633 nm": 50, "650 nm": 50}, "permittivity_at_633_nm": {"ε1": 5.2, "ε2": 18}, "interband_ε2": {"0.5 eV": 49, "0.75 eV": 34, "1 eV": 31, "1.25 eV": 26, "1.5 eV": 24, "2 eV": 18, "3 eV": 16, "5 eV": 8.2}, "colour_CIELAB": {"L*": 75, "a*": 2, "b*": 1, "C*": 2}, "sunlight_absorbed_by_an_opaque_piece_percent": 46, "daylight_through_a_10_nm_film_percent": 25, "width_of_hyperbolic_range_eV": 0.0, "absorption_of_a_small_sphere_in_water_um2_per_um3": {"400 to 700 nm": 14, "700 to 1350 nm": 4.9}, "mean_interband_ε2_from_800_to_2500_nm": 31}, "structure": {"cell": {"a": 5.169, "b": 9.023, "c": 9.236}, "sites": [["Hf", "8h", 0, 0.1567, 0], ["Ta", "8i", 0, 0, 0.3487], ["Ga", "8f", 0.25, 0.25, 0.25]], "relaxed_in": "r²SCAN", "starting_structure": "a calculated one from the Open Quantum Materials Database"}, "ground_state": {"method": "r²SCAN", "program": "dft", "energy_above_hull_meV_per_atom": 28, "magnetic_order": "none"}, "notes_on_the_results": {"notes": ["The free electrons' plasma energy is 3.18 eV (3.9 along a, 2.7 along b and 2.8 along c). The plasmon is given for light polarised along a, where the crystal conducts best. That polarisation's ε₁ first rises through zero at 2.33 eV, but with an ε₂ of 11 that is too damped to count as a plasmon. The lowest zero that is sharp, or has little loss, is the plasmon at 18.58 eV.", "Up to 8 eV, the mean ε₂ of the transitions between bands has a local peak of 12 at 7.0 eV. For light polarised along a, the ε₂ of the transitions between bands is already over 1 at 0.3 eV, the lowest energy that is looked at, so no onset is given. A clear window, in which it stays under 1 just above the plasmon, is looked for only where the plasmon lies under 5 eV.", "At 633 nm, by axis, ε is −2.3 + 15i along a, 13 + 23i along b and 4.5 + 16i along c. Depending on the polarisation, it reflects 53% along a, 51% along b and 46% along c, a contrast of 6 points by the unrounded values.", "The absorption of a small sphere of it in water has no strong, clear peak between 0.5 and 5 eV, but rises to 42 μm² per μm³ by 5 eV. The sphere's plasmon needs ε₁ near −3.5 and a small ε₂.", "From 0.35 eV to 2.32 eV, ε₁ is negative for one polarisation and positive for another, and that is the widest of several such stretches. But to count as hyperbolic it has to be larger in size than ε₂ in both, and no such range is 0.05 eV wide. Within that stretch it comes nearest at 1.60 eV, where ε is −7.7 + 22i along a, 13 + 24i along b and 2.8 + 21i along c."]}, "run_times": {"this_property": ["r²SCAN single point with independent-particle optics (6 atoms, 640 k-points, 320-point k-mesh for the optics, 106 bands, k·p interpolation between the k-points): 69 s on 4 vCPUs (AMD EPYC)."]}}